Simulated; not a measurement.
{"formula": "MgIn4Sn", "space_group": "C2/c", "property": "optical response and colour of a metal", "method": {"name": "r²SCAN", "program": "dft", "known_error": "In our tests on 21 metals, its reflectance near 633 nm missed the measured one by 4 percentage points in the median, but by 19 to 28 in copper, TiN and AuAl₂, and in an earlier test by 38 in VN."}, "notes": ["The spectrum is that of independent particles, without local fields or spin–orbit coupling. The free electrons' damping isn't calculated, but taken as 0.1 eV. The transitions between bands are smeared by 0.1 eV, and their lifetimes, which would smooth peaks and dips, are left out.", "A reflectance is a flat surface's at normal incidence, and the colour is that of its mirror reflection in daylight. They and ε are means over polarisations. The film is free-standing and has that mean ε, and the sunlight is AM1.5G. The sphere is far smaller than the wavelength, and a value for a range is a mean over photon energy.", "The lowest plasmon is taken as the first energy at which ε₁ rises through zero with an ε₂ under 2, or under 5 if that zero is sharp. The strongest peak of energy loss can lie far higher. Over 8 eV ε₁ often grazes zero, so the plasmon can be many eV wide, and another zero could have counted. Its energy hasn't been tested against measurement.", "The remaining notes are on the crystal's structure and ground state.", "r²SCAN puts grey tin, the reference for Sn, about 0.1 eV per atom too far below white tin, the metal (against the real difference in Mehl et al., arXiv:2010.07168). So a metal's formation energy can be about 0.1 eV too high for each Sn atom, as our fit to measured intermetallics also finds, with a wide scatter. That changes its energy above the hull only where elemental Sn is a competing phase."], "values": {"unscreened_plasma_energy_of_free_electrons_eV": 6.64, "least_unscreened_plasma_energy_over_polarisations_eV": 6.42, "polarisation_of_plasmon_and_onset": "none, as they are those of the mean ε", "lowest_plasmon_eV": 11.62, "interband_onset_eV": null, "reflectance_percent": {"450 nm": 87, "550 nm": 87, "633 nm": 87, "650 nm": 87}, "permittivity_at_633_nm": {"ε1": -40, "ε2": 21}, "interband_ε2": {"0.5 eV": 223, "0.75 eV": 122, "1 eV": 78, "1.25 eV": 56, "1.5 eV": 41, "2 eV": 19, "3 eV": 5.8, "5 eV": 1.3}, "plasmonic_quality_−ε1/ε2_at_633_nm": 1.9, "colour_CIELAB": {"L*": 95, "a*": 0, "b*": 0, "C*": 0}, "sunlight_absorbed_by_an_opaque_piece_percent": 13, "daylight_through_a_10_nm_film_percent": 13, "width_of_hyperbolic_range_eV": 0.0, "absorption_of_a_small_sphere_in_water_um2_per_um3": {"400 to 700 nm": 4.6, "700 to 1350 nm": 1.3}, "mean_interband_ε2_from_800_to_2500_nm": 92}, "structure": {"cell": {"a": 6.2, "b": 17.702, "c": 5.644, "beta": 96.55}, "sites": [["Mg", "4e", 0, 0.2025, 0.25], ["In", "8f", 0.2485, 0.0413, 0.2492], ["In", "8f", 0.2493, 0.137, 0.7474], ["Sn", "4e", 0, 0.7017, 0.25]], "relaxed_in": "r²SCAN", "starting_structure": "a calculated one from the Alexandria database"}, "ground_state": {"method": "r²SCAN", "program": "dft", "energy_above_hull_meV_per_atom": 69, "magnetic_order": "none"}, "notes_on_the_results": {"notes": ["The free electrons' plasma energy is 6.64 eV (7.0 at 28° from c, 6.5 along b and 6.4 at 21° from a). With the transitions between bands, the lowest plasmon lies at 11.62 eV, where the mean ε₁ rises through zero and ε₂, with the free electrons' part, is 0.12.", "The mean ε₂ of the transitions between bands is already over 1 at 0.3 eV, the lowest energy that is looked at, so no onset is given. A clear window, in which it stays under 1 just above the plasmon, is looked for only where the plasmon lies under 5 eV.", "At 633 nm, depending on the polarisation, the reflectance runs from 84 to 90%, a contrast of 6 points.", "The absorption of a small sphere of it in water has no strong, clear peak between 0.5 and 5 eV, but rises to 91 μm² per μm³ by 5 eV. The sphere's plasmon needs ε₁ near −3.5 and a small ε₂."]}, "run_times": {"this_property": ["r²SCAN single point with independent-particle optics (12 atoms, 216 k-points, 108-point k-mesh for the optics, 164 bands, k·p interpolation between the k-points): 61 s on 16 vCPUs (AMD EPYC)."]}}